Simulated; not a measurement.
{"formula": "MnFe4Ir15", "space_group": "P4/mmm", "property": "electric field gradients and quadrupole couplings", "method": {"name": "r²SCAN", "program": "dft", "known_error": "These runs use the DFT code's usual PAW data, as the ground state did."}, "notes": ["The gradients are for atoms at rest. Vzz is the tensor's principal value of largest size. A coupling is the size of eQVzz/h, for the isotope's tabulated quadrupole moment Q (Stone, IAEA, INDC(NDS)-0833, 2021). A site's number counts its element's sites in the structure's order.", "Spin–orbit coupling is left out, which can move the gradients at and beside Ir. In our tests it moved some heavy elements' by next to nothing, and Bi's in Bi₂Se₃ by over half.", "The remaining notes are on the crystal's structure and ground state.", "r²SCAN puts the magnetic metals Cr, Fe and Co too low in energy beside many of their compounds, so one that has been made can seem unstable, most of all where that element is among its competing phases.", "r²SCAN can give a metal moments that are too large, or that the real one lacks, and can choose the wrong order."], "caution": "Some of these results are doubtful; see the notes after them.", "values": {"sites": {"Mn": {"Vzz_1e21_V_per_m2": -1.36, "asymmetry": 0.25, "isotope": "55Mn", "quadrupole_coupling_size_MHz": 10.8, "highest_NQR_line_MHz": 3.21}, "Fe1": {"Vzz_1e21_V_per_m2": 0.18, "asymmetry": 0.68}, "Fe2": {"Vzz_1e21_V_per_m2": 0.51, "asymmetry": 0.68}, "Ir1": {"Vzz_1e21_V_per_m2": -4.2, "asymmetry": 0.0, "Vzz_axis": "along c", "isotope": "191Ir", "quadrupole_coupling_size_MHz": 82.9, "highest_NQR_line_MHz": 41.5}, "Ir2": {"Vzz_1e21_V_per_m2": -6.87, "asymmetry": 0.27, "Vzz_axis": "at right angles to c", "isotope": "191Ir", "quadrupole_coupling_size_MHz": 136, "highest_NQR_line_MHz": 68.6}, "Ir3": {"Vzz_1e21_V_per_m2": -5.6, "asymmetry": 0.01, "Vzz_axis": "along c", "isotope": "191Ir", "quadrupole_coupling_size_MHz": 111, "highest_NQR_line_MHz": 55.3}, "Ir4": {"Vzz_1e21_V_per_m2": -5.37, "asymmetry": 0.19, "Vzz_axis": "along c", "isotope": "191Ir", "quadrupole_coupling_size_MHz": 106, "highest_NQR_line_MHz": 53.3}, "Ir5": {"Vzz_1e21_V_per_m2": -5.93, "asymmetry": 0.25, "Vzz_axis": "at right angles to c", "isotope": "191Ir", "quadrupole_coupling_size_MHz": 117, "highest_NQR_line_MHz": 59.1}, "Ir6": {"Vzz_1e21_V_per_m2": -6.21, "asymmetry": 0.13, "Vzz_axis": "at right angles to c", "isotope": "191Ir", "quadrupole_coupling_size_MHz": 123, "highest_NQR_line_MHz": 61.4}}}, "structure": {"cell": {"a": 3.807, "c": 19.062}, "sites": [["Mn", "1a", 0, 0, 0], ["Fe", "2g", 0, 0, 0.2003], ["Fe", "2g", 0, 0, 0.4], ["Ir", "1c", 0.5, 0.5, 0], ["Ir", "2e", 0, 0.5, 0.5], ["Ir", "2h", 0.5, 0.5, 0.2004], ["Ir", "2h", 0.5, 0.5, 0.4], ["Ir", "4i", 0, 0.5, 0.1004], ["Ir", "4i", 0, 0.5, 0.3001]], "relaxed_in": "r²SCAN", "starting_structure": "a calculated one from the Alexandria database"}, "ground_state": {"method": "r²SCAN", "program": "dft", "energy_above_hull_meV_per_atom": 26, "magnetic_order": "antiferromagnetic"}, "notes_on_the_results": {"notes": ["At Ir5, a coarser mesh of k-points changes the gradient by 6%.", "At Ir6, a coarser mesh of k-points changes the gradient by 7%.", "By Löwdin's projections in the DFT code, Ir2's d orbitals hold 7.96 electrons, and dxy + dx²−y² − (dxz + dyz)/2 − dz² is +0.08, with z along the axis of Vzz; Ir5's d orbitals hold 7.96 electrons, and dxy + dx²−y² − (dxz + dyz)/2 − dz² is +0.10, with z along the axis of Vzz; Ir6's d orbitals hold 7.96 electrons, and dxy + dx²−y² − (dxz + dyz)/2 − dz² is +0.09, with z along the axis of Vzz. These counts move charge from anions to cations, so they compare only between sites with like neighbours, and to about 0.03 electron. A positive imbalance makes Vzz more positive, but uneven p orbitals, which aren't counted, often outweigh it.", "The gradient at Ir1, Ir2, Ir3, Ir4, Ir5 and Ir6 is less sure than the known error says.", "At Mn, Fe1 and Fe2, a coarser mesh of k-points may change the gradient by up to a quarter, or by 0.04 × 10²¹ V/m² where it is small.", "The gradients are those of the magnetic state, whose order, uneven filling of the orbitals or slight distortion can give a site a gradient or an asymmetry that the structure's symmetry forbids. Where it makes a site's atoms differ, the largest is given. Vzz runs from −6.87 to −6.09 at Ir2, from −5.93 to −4.80 at Ir5 and from −6.21 to −3.27 at Ir6. An NQR line leaves out the hyperfine field of that order, which would split it."]}, "run_times": {"this_property": ["r²SCAN single point with electric field gradients, 3 runs (40 atoms, 180 k-points, spin-polarised): 3.9 to 9.0 min each on 16 vCPUs (Intel Xeon), summing to 19 min.", "r²SCAN search for the lowest filling of the orbitals with electric field gradients (40 atoms, 180 k-points, spin-polarised): 18 min on 16 vCPUs (Intel Xeon).", "r²SCAN single point with electric field gradients on a coarser k-mesh as a check (40 atoms, 108 k-points, spin-polarised): 3.4 min on 16 vCPUs (Intel Xeon).", "r²SCAN single point (40 atoms, 392 k-points, spin-polarised): 19 min on 16 vCPUs (Intel Xeon).", "Together these used 16 vCPU-hours."]}}